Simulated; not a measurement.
{"formula": "WRh4Pt4", "space_group": "P1", "property": "electric field gradients and quadrupole couplings", "method": {"name": "r²SCAN", "program": "dft", "known_error": "These runs use's own PAW data, which differ from the ground state's."}, "notes": ["The gradients are for atoms at rest. Vzz is the tensor's principal value of largest size. A site's number counts its element's sites in the structure's order.", "Spin–orbit coupling is left out, which can move the gradients at and beside W and Pt. In our tests it moved some heavy elements' by next to nothing, and Bi's in Bi₂Se₃ by over half."], "caution": "Some of these results are doubtful; see the notes after them.", "structure": {"cell": {"a": 4.756, "b": 4.759, "c": 6.109, "alpha": 82.66, "beta": 74.87, "gamma": 80.51}, "sites": [["W", "1a", 0, 0, 0], ["Rh", "1a", 0.1139, 0.2208, 0.5607], ["Rh", "1a", 0.6831, 0.3147, 0.3298], ["Rh", "1a", 0.7914, 0.5435, 0.8939], ["Rh", "1a", 0.8958, 0.7697, 0.4394], ["Pt", "1a", 0.2236, 0.4429, 0.1096], ["Pt", "1a", 0.333, 0.6686, 0.666], ["Pt", "1a", 0.4538, 0.8829, 0.2212], ["Pt", "1a", 0.5648, 0.103, 0.7742]], "relaxed_in": "r²SCAN", "starting_structure": "a calculated one from the Alexandria database"}, "values": {"sites": {"W": {"Vzz_1e21_V_per_m2": -2.87, "asymmetry": 0.9}, "Rh1": {"Vzz_1e21_V_per_m2": -0.95, "asymmetry": 0.99}, "Rh2": {"Vzz_1e21_V_per_m2": 0.83, "asymmetry": 0.88}, "Rh3": {"Vzz_1e21_V_per_m2": -1.05, "asymmetry": 0.26}, "Rh4": {"Vzz_1e21_V_per_m2": 1.7, "asymmetry": 0.96}, "Pt1": {"Vzz_1e21_V_per_m2": 1.78, "asymmetry": 0.78, "Vzz_axis": "at 36° to its shortest bond (to Rh)"}, "Pt2": {"Vzz_1e21_V_per_m2": -2.51, "asymmetry": 0.89, "Vzz_axis": "at 84° to its shortest bond (to Rh)"}, "Pt3": {"Vzz_1e21_V_per_m2": -1.57, "asymmetry": 0.58, "Vzz_axis": "at 16° to its shortest bond (to Rh)"}, "Pt4": {"Vzz_1e21_V_per_m2": -1.74, "asymmetry": 0.58, "Vzz_axis": "at 57° to its shortest bond (to Rh)"}}}, "ground_state": {"method": "r²SCAN", "program": "dft", "energy_above_hull_meV_per_atom": 39, "magnetic_order": "none"}, "notes_on_the_results": {"notes": ["By Löwdin's projections in the DFT code, Pt1's d orbitals hold 8.86 electrons, and dxy + dx²−y² − (dxz + dyz)/2 − dz² is +0.04, with z along the axis of Vzz; Pt2's d orbitals hold 8.87 electrons, and dxy + dx²−y² − (dxz + dyz)/2 − dz² is −0.03, with z along the axis of Vzz; Pt4's d orbitals hold 8.88 electrons, and dxy + dx²−y² − (dxz + dyz)/2 − dz² is −0.05, with z along the axis of Vzz. These counts move charge from anions to cations, so they compare only between sites with like neighbours, and to about 0.03 electron. A positive imbalance makes Vzz more positive, but uneven p orbitals, which aren't counted, often outweigh it.", "The gradient at Pt1, Pt2, Pt3 and Pt4 is what is left of large parts that cancel.", "At W, Rh1, Rh2, Rh3 and Rh4, a coarser mesh of k-points may change the gradient by up to a quarter, or by 0.04 × 10²¹ V/m² where it is small.", "We haven't compared a gradient at W, Pt1, Pt2, Pt3 and Pt4 with measurement, so the known error doesn't cover it.", "Where the asymmetry is near 1, Vzz's sign and axis say little.", "The remaining notes are on the crystal's structure and ground state.", "Another structure of this formula, one built by analogy with a form of WPd₄Pt₄, in space group I4/mmm, lies 33 meV per atom below the crystal."]}, "run_times": {"this_property": ["r²SCAN single point with electric field gradients (9 atoms, 3,332 k-points): 4.0 min on 16 vCPUs (Intel Xeon).", "r²SCAN single point with electric field gradients on a coarser k-mesh as a check (9 atoms, 1,540 k-points): 2.5 min on 16 vCPUs (Intel Xeon).", "r²SCAN single point (9 atoms, 756 k-points): 63 s on 16 vCPUs (AMD EPYC).", "Together these used 2.0 vCPU-hours."]}}